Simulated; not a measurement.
{"material": "amorphous Al₂Mg₂O₅ on monolayer MoTe₂", "family": "amorphous insulators on monolayer channels", "design": {"channel": "MoTe2", "host": "Al", "guest": "Mg", "share": 0.5, "nitrogen": 0}, "what": "one periodic stack of amorphous Al₂Mg₂O₅ and monolayer MoTe₂, with two interfaces", "formula": "Al38Mg38Mo12H8O99Te24", "method": "A stack is periodic, with one perfect trigonal prismatic sheet of 12 formula units between the two faces of a film of the insulator. The film was melted and quenched alone by the learned potential PET-MAD, with every mass set to 25 u, and four hydrogens on each face, which extra anions balance (two H₂O in an oxide). Restraints kept it within 21 Å, the anions apart, and each hydrogen on an anion near its face. That potential, with D3's dispersion, laid the sheet on the film and set the stack's height. Then r²SCAN+rVV10 relaxed its atoms for up to about eight steps at Γ, and r²SCAN at one other k-point lined up the sheet and the film's middle by the potentials at their atoms. The insulator's edges are medians over 6 cells of the glass alone, which PET-MAD quenched and r²SCAN relaxed. They are from PBE0 with 1/ε∞ of exact exchange, in one snapshot of PET-MAD's zero-point and 300 K vibrations. The sheet is cut from the 2H crystal, as r²SCAN+rVV10 relaxes that. Its edges are the free sheet's in HSE06, each moved as spin–orbit coupling moves r²SCAN's. The code is our DFT code, but for the crystal, the spin–orbit shifts and the glass's ε∞, which are VASP's.", "check_against_measurements": {"summary": "This method failed its check, against 20 barriers for holes by photoemission on MoS₂ and WS₂ of one or more layers. A change of insulator was 1.31 eV off (root mean square), where 0.5 was allowed and predicting no change gives 1.28. The values were 1.0 eV off, and the worst, one each of TiO₂ and ZnO, 2.5 eV. Three changes of channel on silica were 0.95 eV off, against 0.57. Six conduction edges by internal photoemission were from 0.4 eV too low to 1.4 eV too high. These figures are from before hydrogen was tethered to the anions in the melt. The channel's gap, which the barrier for electrons subtracts, is unchecked, as are the density, the permittivity and the bonds.", "properties": {}}, "caveats": ["The barriers rest on the dipoles of the film's faces, which the potential and the assumed amount of hydrogen set, and the standard errors leave that out. The potential feels no long-range field, and nothing keeps a film unpolarised. So a stack's barriers are for the film's middle, between faces whose own can differ by 2 eV. An insulator that is grown on a sheet may meet it quite differently, and its screening of the sheet's gap isn't included.", "A stack has a gap if r²SCAN gives it over 0.3 eV at its one k-point. The others are averaged in, and the mean is unsound if they are the majority.", "By our own rule, a cell is partly crystallised if its cations' strongest Bragg peak is over half a perfect crystal's. Glassy ones have 0.15 to 0.4 of it, and some lie between.", "The hybrid's gaps of these glasses can miss those of real films by about 2 eV either way. Silica's is 9.9 eV against a measured 8.9 (Afanas'ev and Stesmans, 2000).", "The quick quench leaves defects in some films, such as molecules of water, or silicon with under four anions."], "this_stack": {"electron_barrier_ev": 2.071, "hole_barrier_ev": 3.151, "r2scan_gap_at_one_k_point_ev": 1.514}, "mean_of_all_stacks": {"electron_barrier_ev": 2.152, "hole_barrier_ev": 3.067, "percent_with_a_gap": 100.0}, "partly_crystallised": false, "strongest_bragg_peak_of_the_cations": 0.135, "closest_pair_across_without_hydrogen": {"atoms": "Te–Mg", "angstrom": 3.07}, "hydrogens_on_no_anion": 0, "oxygens_with_two_or_more_hydrogens": 0, "quench_ps": 14.4, "structure_from_learned_potential": {"lattice_angstrom": [[12.271, 0.0, 0.0], [-6.135, 10.627, 0.0], [0.0, 0.0, 26.751]], "sites_fractional": [["Mo", 0.1888, 0.6726, 0.0633], ["Te", 0.8545, 0.3388, 0.995], ["Te", 0.8524, 0.3389, 0.1299], ["Mo", 0.3539, 0.0056, 0.0621], ["Te", 0.0234, 0.6737, 0.9965], ["Te", 0.0202, 0.6722, 0.1296], ["Mo", 0.1861, 0.1724, 0.0625], ["Te", 0.8543, 0.8393, 0.9952], ["Te", 0.8526, 0.8379, 0.1294], ["Mo", 0.356, 0.5086, 0.0618], ["Te", 0.0203, 0.1725, 0.9953], ["Te", 0.0194, 0.1714, 0.1302], ["Mo", 0.5197, 0.8378, 0.062], ["Te", 0.1863, 0.5041, 0.9965], ["Te", 0.1884, 0.5055, 0.1299], ["Mo", 0.5228, 0.3398, 0.0612], ["Te", 0.1868, 0.0064, 0.9954], ["Te", 0.1877, 0.0063, 0.1296], ["Mo", 0.6866, 0.6725, 0.0619], ["Te", 0.3535, 0.339, 0.9951], ["Te", 0.3566, 0.3416, 0.1274], ["Mo", 0.8547, 0.0058, 0.0625], ["Te", 0.5212, 0.673, 0.9942], ["Te", 0.5219, 0.6741, 0.1295], ["Mo", 0.6871, 0.1738, 0.0619], ["Te", 0.3533, 0.8383, 0.9949], ["Te", 0.3552, 0.8399, 0.1297], ["Mo", 0.8539, 0.5053, 0.0621], ["Te", 0.5201, 0.1715, 0.9945], ["Te", 0.5204, 0.1728, 0.1291], ["Mo", 0.0209, 0.8402, 0.0628], ["Te", 0.6883, 0.5067, 0.9944], ["Te", 0.6882, 0.5061, 0.1288], ["Mo", 0.0194, 0.338, 0.0632], ["Te", 0.6873, 0.0056, 0.9959], ["Te", 0.6864, 0.0052, 0.1284], ["O", 0.6218, 0.5934, 0.6254], ["Mg", 0.2619, 0.2441, 0.3142], ["Al", 0.765, 0.2523, 0.3733], ["Al", 0.4495, 0.2796, 0.4585], ["O", 0.6341, 0.2231, 0.3388], ["Mg", 0.1931, 0.6039, 0.5606], ["O", 0.3638, 0.1486, 0.6733], ["Mg", 0.8956, 0.7568, 0.4166], ["O", 0.0658, 0.9581, 0.5424], ["O", 0.3757, 0.1651, 0.3368], ["Al", 0.1265, 0.9794, 0.8156], ["O", 0.5711, 0.4334, 0.3314], ["Mg", 0.7397, 0.2903, 0.2752], ["Mg", 0.489, 0.7353, 0.5691], ["Al", 0.6622, 0.4619, 0.634], ["O", 0.4629, 0.4501, 0.8032], ["Al", 0.7585, 0.2839, 0.5828], ["Mg", 0.6005, 0.0374, 0.5671], ["Al", 0.024, 0.5973, 0.7515], ["O", 0.5183, 0.8521, 0.3073], ["Mg", 0.565, 0.3349, 0.5452], ["Mg", 0.5304, 0.3977, 0.7446], ["Al", 0.8707, 0.6988, 0.8273], ["Al", 0.6638, 0.4775, 0.2714], ["O", 0.5896, 0.751, 0.7871], ["Al", 0.7426, 0.5334, 0.4646], ["Mg", 0.1129, 0.7193, 0.8625], ["O", 0.4224, 0.8097, 0.6632], ["Al", 0.8428, 0.6354, 0.7196], ["O", 0.1394, 0.1711, 0.4932], ["Mg", 0.1578, 0.4262, 0.7271], ["O", 0.1584, 0.0002, 0.7505], ["O", 0.2134, 0.0183, 0.4147], ["O", 0.7804, 0.1538, 0.5825], ["O", 0.3539, 0.9703, 0.7499], ["O", 0.5632, 0.8307, 0.403], ["Mg", 0.6742, 0.9813, 0.2791], ["Al", 0.8665, 0.5485, 0.3552], ["Mg", 0.7435, 0.7776, 0.658], ["O", 0.0796, 0.3272, 0.6595], ["O", 0.7306, 0.5025, 0.5729], ["Al", 0.3652, 0.0656, 0.3881], ["O", 0.2905, 0.4027, 0.342], ["Mg", 0.3346, 0.9148, 0.5917], ["O", 0.1726, 0.6059, 0.8786], ["O", 0.0464, 0.9947, 0.6444], ["O", 0.8428, 0.7793, 0.7171], ["Mg", 0.8033, 1.0, 0.5893], ["O", 0.6525, 0.7036, 0.3338], ["Mg", 0.872, 0.1235, 0.456], ["O", 0.8104, 0.19, 0.7081], ["Mg", 0.702, 0.6532, 0.5572], ["Al", 0.6183, 0.5701, 0.3686], ["O", 0.3933, 0.8022, 0.8073], ["Al", 0.3046, 0.6553, 0.6624], ["O", 0.5743, 0.7324, 0.6849], ["O", 0.652, 0.2364, 0.5299], ["O", 0.3436, 0.7301, 0.461], ["Mg", 0.4329, 0.4615, 0.2308], ["Mg", 0.3114, 0.5558, 0.3121], ["O", 0.5867, 0.7127, 0.5165], ["Al", 0.7789, 0.0781, 0.8226], ["O", 0.3519, 0.9137, 0.38], ["O", 0.2322, 0.2555, 0.6258], ["O", 0.8294, 0.0092, 0.7757], ["O", 0.9581, 0.8639, 0.8148], ["O", 0.0664, 0.1511, 0.3072], ["O", 0.3831, 0.2355, 0.7657], ["O", 0.266, 0.4769, 0.4418], ["O", 0.7015, 0.504, 0.6998], ["O", 0.5933, 0.4106, 0.4757], ["Mg", 0.2239, 0.4065, 0.6126], ["O", 0.8912, 0.6083, 0.7792], ["Al", 0.3055, 0.2987, 0.7999], ["Al", 0.3503, 0.4298, 0.4022], ["Mg", 0.5762, 0.7069, 0.2675], ["Al", 0.6575, 0.1261, 0.7379], ["O", 0.3324, 0.2837, 0.2479], ["O", 0.4883, 0.1643, 0.433], ["O", 0.7745, 0.9564, 0.6663], ["O", 0.8518, 0.4147, 0.3864], ["O", 0.9888, 0.7031, 0.3651], ["O", 0.3733, 0.5807, 0.6225], ["O", 0.2045, 0.8988, 0.8397], ["O", 0.9929, 0.1396, 0.4032], ["Mg", 0.9092, 0.5528, 0.5618], ["Al", 0.37, 0.2864, 0.6523], ["O", 0.5269, 0.9922, 0.4982], ["O", 0.9939, 0.1379, 0.5869], ["O", 0.3988, 0.586, 0.2528], ["Mg", 0.4132, 0.9546, 0.6857], ["O", 0.1633, 0.4327, 0.5518], ["O", 0.0495, 0.7743, 0.4558], ["Al", 0.698, 0.845, 0.369], ["O", 0.9146, 0.406, 0.5913], ["O", 0.0075, 0.7467, 0.5981], ["O", 0.3334, 0.2863, 0.4223], ["O", 0.0099, 0.1176, 0.7124], ["O", 0.4454, 0.6348, 0.8616], ["Mg", 0.9298, 0.3516, 0.6734], ["O", 0.2367, 0.8751, 0.6511], ["Al", 0.3734, 0.8576, 0.5], ["O", 0.1959, 0.343, 0.7801], ["Al", 0.2853, 0.8546, 0.7941], ["O", 0.8578, 0.0018, 0.5095], ["Al", 0.9842, 0.88, 0.599], ["O", 0.798, 0.8422, 0.4159], ["O", 0.8665, 0.5041, 0.4822], ["O", 0.9918, 0.6619, 0.695], ["O", 0.4323, 0.4268, 0.6893], ["O", 0.5041, 0.5543, 0.4117], ["Mg", 0.0963, 0.8152, 0.5268], ["Mg", 0.2429, 0.0716, 0.51], ["Al", 0.532, 0.1977, 0.6513], ["O", 0.279, 0.9263, 0.5216], ["O", 0.7003, 0.9532, 0.8675], ["Al", 0.1039, 0.7305, 0.6457], ["O", 0.3073, 0.6626, 0.3645], ["Mg", 0.1532, 0.8342, 0.3933], ["Mg", 0.0103, 0.9469, 0.7129], ["O", 0.7936, 0.6819, 0.4915], ["Al", 0.0733, 0.162, 0.6473], ["Al", 0.5981, 0.8857, 0.6623], ["O", 0.0827, 0.5467, 0.434], ["O", 0.7899, 0.9808, 0.3321], ["O", 0.9401, 0.6704, 0.8796], ["Al", 0.4925, 0.5766, 0.6613], ["O", 0.3981, 0.221, 0.518], ["O", 0.7143, 0.1383, 0.2428], ["Mg", 0.1461, 0.1362, 0.4219], ["O", 0.5912, 0.3137, 0.2564], ["Al", 0.6012, 0.1456, 0.4719], ["Mg", 0.1515, 0.3464, 0.4891], ["Al", 0.0146, 0.071, 0.5311], ["O", 0.8628, 0.2255, 0.3345], ["O", 0.1636, 0.6257, 0.6334], ["Al", 0.5297, 0.2716, 0.3186], ["O", 0.9345, 0.1906, 0.8407], ["O", 0.0157, 0.4607, 0.7318], ["Al", 0.8465, 0.0696, 0.7133], ["O", 0.8076, 0.4953, 0.294], ["O", 0.5076, 0.3272, 0.6173], ["O", 0.6786, 0.1241, 0.8017], ["Mg", 0.4962, 0.6907, 0.4521], ["Al", 0.3205, 0.0906, 0.7356], ["Mg", 0.7733, 0.8269, 0.7827], ["O", 0.5857, 0.9654, 0.7162], ["O", 0.7551, 0.5752, 0.398], ["Mg", 0.9136, 0.3821, 0.4504], ["Mg", 0.4724, 0.7682, 0.7423], ["O", 0.079, 0.646, 0.5293], ["Al", 0.5471, 0.6085, 0.8228], ["Mg", 0.0484, 0.1734, 0.7906], ["Al", 0.4383, 0.8269, 0.3633], ["O", 0.7145, 0.6601, 0.8271], ["O", 0.6848, 0.8633, 0.2311], ["O", 0.6144, 0.5644, 0.2385], ["O", 0.4923, 0.056, 0.6182], ["O", 0.6141, 0.8969, 0.596], ["Mg", 0.2935, 0.6199, 0.8285], ["O", 0.6927, 0.3165, 0.6349], ["Al", 0.9273, 0.1265, 0.3438], ["O", 0.7407, 0.1861, 0.4354], ["O", 0.5635, 0.1815, 0.714], ["O", 0.1745, 0.1424, 0.8277], ["O", 0.3073, 0.6, 0.7225], ["O", 0.9687, 0.2853, 0.4896], ["Mg", 0.7592, 0.8265, 0.4862], ["Mg", 0.9765, 0.2927, 0.5643], ["Mg", 0.5353, 0.8167, 0.8453], ["Al", 0.2402, 0.6008, 0.4234], ["Al", 0.0236, 0.6239, 0.468], ["O", 0.823, 0.824, 0.5907], ["O", 0.356, 0.7767, 0.5578], ["O", 0.1511, 0.6969, 0.7888], ["H", 0.662, 0.1179, 0.2136], ["H", 0.3719, 0.2378, 0.2359], ["H", 0.048, 0.1216, 0.2733], ["H", 0.7666, 0.8757, 0.2236], ["H", 0.1788, 0.5758, 0.911], ["H", 0.956, 0.2693, 0.856], ["H", 0.7319, 0.964, 0.9012], ["H", 0.8908, 0.6152, 0.9062]]}, "structure_after_r2scan": {"lattice_angstrom": [[12.271, 0.0, 0.0], [-6.135, 10.627, 0.0], [0.0, 0.0, 26.751]], "sites_fractional": [["Mo", 0.2757, 0.703, 0.0547], ["Te", 0.9415, 0.3682, 0.9867], ["Te", 0.9414, 0.3683, 0.1224], ["Mo", 0.4431, 0.0345, 0.0543], ["Te", 0.1098, 0.7035, 0.9879], ["Te", 0.1086, 0.7018, 0.1222], ["Mo", 0.2738, 0.2031, 0.0543], ["Te", 0.9416, 0.8684, 0.9868], ["Te", 0.9408, 0.8678, 0.1226], ["Mo", 0.4434, 0.5362, 0.0537], ["Te", 0.1083, 0.2016, 0.9864], ["Te", 0.1082, 0.2017, 0.1225], ["Mo", 0.606, 0.8651, 0.0546], ["Te", 0.2741, 0.5341, 0.9878], ["Te", 0.2749, 0.5344, 0.1213], ["Mo", 0.6061, 0.3654, 0.0548], ["Te", 0.2745, 0.0351, 0.9877], ["Te", 0.2753, 0.0356, 0.1212], ["Mo", 0.7741, 0.7034, 0.0546], ["Te", 0.4413, 0.368, 0.9866], ["Te", 0.4411, 0.3693, 0.1207], ["Mo", 0.9451, 0.0352, 0.0546], ["Te", 0.6087, 0.7019, 0.986], ["Te", 0.607, 0.7008, 0.1222], ["Mo", 0.7746, 0.2044, 0.0546], ["Te", 0.4415, 0.8673, 0.9867], ["Te", 0.4422, 0.8679, 0.1225], ["Mo", 0.9437, 0.5348, 0.0545], ["Te", 0.6076, 0.201, 0.9867], ["Te", 0.6076, 0.2009, 0.1222], ["Mo", 0.1065, 0.8676, 0.0548], ["Te", 0.7733, 0.5335, 0.9893], ["Te", 0.7752, 0.5348, 0.1215], ["Mo", 0.1059, 0.3658, 0.0545], ["Te", 0.7762, 0.0356, 0.9896], ["Te", 0.7753, 0.0349, 0.1209], ["O", 0.6032, 0.5908, 0.6267], ["Mg", 0.2504, 0.2568, 0.3132], ["Al", 0.7458, 0.2472, 0.3766], ["Al", 0.4297, 0.2799, 0.459], ["O", 0.6073, 0.2034, 0.3449], ["Mg", 0.1766, 0.601, 0.5652], ["O", 0.3477, 0.1388, 0.6746], ["Mg", 0.8805, 0.752, 0.4206], ["O", 0.0503, 0.9571, 0.5449], ["O", 0.359, 0.1631, 0.3378], ["Al", 0.1049, 0.9693, 0.8187], ["O", 0.5624, 0.4267, 0.3295], ["Mg", 0.7056, 0.2288, 0.2802], ["Mg", 0.4724, 0.7308, 0.5721], ["Al", 0.6448, 0.459, 0.6349], ["O", 0.4476, 0.4325, 0.8056], ["Al", 0.7413, 0.279, 0.5829], ["Mg", 0.5826, 0.0322, 0.5701], ["Al", 0.0034, 0.5927, 0.7528], ["O", 0.4736, 0.8196, 0.3073], ["Mg", 0.5412, 0.3277, 0.5468], ["Mg", 0.5176, 0.3674, 0.7469], ["Al", 0.8514, 0.6906, 0.8306], ["Al", 0.6667, 0.4618, 0.2715], ["O", 0.567, 0.7388, 0.7904], ["Al", 0.7245, 0.53, 0.4672], ["Mg", 0.0999, 0.7067, 0.8627], ["O", 0.4027, 0.7987, 0.6734], ["Al", 0.825, 0.6329, 0.7212], ["O", 0.1177, 0.168, 0.4921], ["Mg", 0.1288, 0.4107, 0.7296], ["O", 0.1306, 0.9824, 0.7529], ["O", 0.2007, 0.0208, 0.4196], ["O", 0.763, 0.1488, 0.5828], ["O", 0.3392, 0.9702, 0.7516], ["O", 0.5481, 0.8255, 0.4022], ["Mg", 0.633, 0.9348, 0.2766], ["Al", 0.8587, 0.5478, 0.359], ["Mg", 0.7259, 0.7755, 0.6603], ["O", 0.0574, 0.3215, 0.6609], ["O", 0.7122, 0.4999, 0.5738], ["Al", 0.3505, 0.0664, 0.39], ["O", 0.3006, 0.4253, 0.3372], ["Mg", 0.3174, 0.9197, 0.5928], ["O", 0.1506, 0.5814, 0.8702], ["O", 0.0263, 0.9917, 0.6482], ["O", 0.8223, 0.7753, 0.7202], ["Mg", 0.7859, 0.9957, 0.5915], ["O", 0.642, 0.6954, 0.3324], ["Mg", 0.857, 0.1226, 0.4583], ["O", 0.7955, 0.1931, 0.7103], ["Mg", 0.6856, 0.6516, 0.5591], ["Al", 0.6063, 0.5614, 0.3681], ["O", 0.3735, 0.7952, 0.8076], ["Al", 0.2829, 0.6448, 0.6699], ["O", 0.5592, 0.7297, 0.6887], ["O", 0.6325, 0.233, 0.5311], ["O", 0.328, 0.7271, 0.4631], ["Mg", 0.4335, 0.4476, 0.2289], ["Mg", 0.3602, 0.611, 0.3082], ["O", 0.5697, 0.7114, 0.5182], ["Al", 0.7505, 0.0709, 0.8246], ["O", 0.3367, 0.9139, 0.383], ["O", 0.2142, 0.2511, 0.6327], ["O", 0.8005, 0.0006, 0.778], ["O", 0.9363, 0.8564, 0.8198], ["O", 0.046, 0.1562, 0.307], ["O", 0.3487, 0.2216, 0.7637], ["O", 0.2534, 0.4752, 0.4419], ["O", 0.6896, 0.5018, 0.6991], ["O", 0.574, 0.4083, 0.4776], ["Mg", 0.2067, 0.4006, 0.616], ["O", 0.8711, 0.6034, 0.7808], ["Al", 0.2863, 0.2922, 0.8014], ["Al", 0.3391, 0.4351, 0.3997], ["Mg", 0.6055, 0.6809, 0.2582], ["Al", 0.6436, 0.1396, 0.7395], ["O", 0.3087, 0.2752, 0.2447], ["O", 0.4707, 0.1633, 0.4356], ["O", 0.7571, 0.9551, 0.6693], ["O", 0.837, 0.4082, 0.3885], ["O", 0.9787, 0.7019, 0.3712], ["O", 0.3531, 0.573, 0.6302], ["O", 0.1872, 0.8913, 0.8421], ["O", 0.9671, 0.1348, 0.4016], ["Mg", 0.8902, 0.5478, 0.5638], ["Al", 0.3534, 0.2805, 0.6572], ["O", 0.5098, 0.9883, 0.5006], ["O", 0.9787, 0.1351, 0.5887], ["O", 0.4247, 0.59, 0.2469], ["Mg", 0.3916, 0.946, 0.6872], ["O", 0.1512, 0.4312, 0.5546], ["O", 0.0357, 0.7745, 0.4609], ["Al", 0.6826, 0.835, 0.3695], ["O", 0.8976, 0.4016, 0.5922], ["O", 0.9913, 0.7463, 0.601], ["O", 0.3159, 0.288, 0.4204], ["O", 0.9894, 0.1158, 0.7168], ["O", 0.4142, 0.6119, 0.8601], ["Mg", 0.9098, 0.3516, 0.6738], ["O", 0.2209, 0.8715, 0.6526], ["Al", 0.3569, 0.8525, 0.5028], ["O", 0.1757, 0.3394, 0.7852], ["Al", 0.2682, 0.8512, 0.7951], ["O", 0.8417, 0.9989, 0.511], ["Al", 0.968, 0.8798, 0.6017], ["O", 0.7819, 0.836, 0.4167], ["O", 0.8508, 0.5036, 0.4843], ["O", 0.9737, 0.6594, 0.6968], ["O", 0.4229, 0.4218, 0.6934], ["O", 0.4952, 0.5538, 0.4116], ["Mg", 0.0798, 0.812, 0.5315], ["Mg", 0.2239, 0.0627, 0.5043], ["Al", 0.5183, 0.1978, 0.6543], ["O", 0.2623, 0.922, 0.5225], ["O", 0.6638, 0.9454, 0.8686], ["Al", 0.0868, 0.7276, 0.6484], ["O", 0.2918, 0.66, 0.3671], ["Mg", 0.1403, 0.8345, 0.3985], ["Mg", 0.9844, 0.9429, 0.7163], ["O", 0.7771, 0.6799, 0.4933], ["Al", 0.053, 0.1577, 0.6508], ["Al", 0.5807, 0.8848, 0.6663], ["O", 0.0678, 0.5453, 0.4376], ["O", 0.7638, 0.9688, 0.3305], ["O", 0.9273, 0.6605, 0.8807], ["Al", 0.4788, 0.5715, 0.666], ["O", 0.3737, 0.2181, 0.5178], ["O", 0.6641, 0.0855, 0.2403], ["Mg", 0.1258, 0.1371, 0.421], ["O", 0.5921, 0.297, 0.2603], ["Al", 0.5826, 0.1415, 0.4739], ["Mg", 0.1393, 0.3472, 0.491], ["Al", 0.999, 0.0687, 0.5326], ["O", 0.8286, 0.2125, 0.3311], ["O", 0.1464, 0.6213, 0.6384], ["Al", 0.5157, 0.263, 0.3203], ["O", 0.9073, 0.178, 0.8451], ["O", 0.9945, 0.4552, 0.7338], ["Al", 0.8251, 0.0685, 0.7166], ["O", 0.8109, 0.5115, 0.2976], ["O", 0.4891, 0.3222, 0.6199], ["O", 0.664, 0.133, 0.803], ["Mg", 0.4802, 0.6864, 0.4531], ["Al", 0.289, 0.0764, 0.7353], ["Mg", 0.7507, 0.8184, 0.7866], ["O", 0.5711, 0.9801, 0.7151], ["O", 0.7409, 0.5694, 0.4003], ["Mg", 0.8996, 0.3817, 0.4534], ["Mg", 0.4555, 0.7641, 0.7456], ["O", 0.0625, 0.6423, 0.5333], ["Al", 0.5254, 0.5926, 0.8243], ["Mg", 0.0284, 0.1687, 0.7966], ["Al", 0.4173, 0.8226, 0.3669], ["O", 0.6944, 0.6511, 0.8309], ["O", 0.6907, 0.8483, 0.2304], ["O", 0.6187, 0.5382, 0.2316], ["O", 0.4775, 0.0532, 0.6222], ["O", 0.5939, 0.8917, 0.6001], ["Mg", 0.2684, 0.5978, 0.816], ["O", 0.6762, 0.3119, 0.6346], ["Al", 0.8998, 0.1177, 0.3422], ["O", 0.7235, 0.181, 0.4381], ["O", 0.562, 0.2159, 0.7192], ["O", 0.1542, 0.1335, 0.8299], ["O", 0.2808, 0.5886, 0.7314], ["O", 0.9555, 0.2846, 0.4914], ["Mg", 0.7425, 0.824, 0.4874], ["Mg", 0.962, 0.2901, 0.5662], ["Mg", 0.5031, 0.7948, 0.8494], ["Al", 0.2239, 0.5974, 0.4247], ["Al", 0.0095, 0.6233, 0.4717], ["O", 0.8065, 0.8237, 0.5931], ["O", 0.3402, 0.775, 0.5614], ["O", 0.1331, 0.696, 0.7874], ["H", 0.6089, 0.0725, 0.2127], ["H", 0.3204, 0.2096, 0.2306], ["H", 0.0353, 0.1427, 0.2714], ["H", 0.7809, 0.8933, 0.2281], ["H", 0.1722, 0.5531, 0.9002], ["H", 0.9292, 0.2562, 0.8612], ["H", 0.7004, 0.9583, 0.9016], ["H", 0.8769, 0.591, 0.9028]]}, "definitions": "The barrier for holes is the channel's valence edge less the insulator's, and that for electrons is the insulator's conduction edge less the channel's. By our own rule, the glass's valence edge passes over one filled level for every 20 anions, which in oxides usually puts it 0.2 to 0.7 eV under the highest, and with nitrogen can put it further. Its conduction edge passes over up to as many empty levels that are spread over fewer than ten atoms.", "run_times": ["r²SCAN and HSE06 on the channel in our DFT code, 2 runs (3 to 12 atoms): 17 to 235 s each on 16 vCPUs (AMD EPYC, Intel Xeon).", "melt, quench and vibrations of the glass with PET-MAD, 6 runs (126 atoms): 1,269 to 2,663 s each on 4 vCPUs (AMD EPYC, Intel Xeon).", "r²SCAN relaxation of the glass in our DFT code, 6 runs (126 atoms): 90 to 244 s each on 16 vCPUs (AMD EPYC, Intel Xeon).", "levels of the glass in our DFT code, once with HSE06 and twice with dielectric-dependent PBE0, 6 runs (126 atoms): 185 to 324 s each on 16 vCPUs (AMD EPYC).", "melt and quench of the film with PET-MAD, 16 runs (183 atoms): 3,259 to 4,164 s each on 4 vCPUs (AMD EPYC).", "relaxation of the sheet on the film with PET-MAD and D3, 16 runs (219 atoms): 639 to 955 s each on 4 vCPUs (AMD EPYC).", "r²SCAN+rVV10 relaxation of the stack in our DFT code, 16 runs (219 atoms): 109 to 239 s each on 16 vCPUs (AMD EPYC, Intel Xeon)."]}